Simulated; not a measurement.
{"formula": "CuAlCl4", "space_group": "P-42c", "property": "band gap", "method": {"name": "HSE06, without phonons or spin–orbit coupling, but for the values that name the coupling", "program": "dft", "known_error": "In our tests on ten ionic halides to which it gave 4 to 6 eV, HSE06 was 1.1 to 2.6 eV narrower than the measured band gap."}, "structure": {"cell": {"a": 5.432, "c": 10.016}, "sites": [["Cu", "2e", 0, 0, 0], ["Al", "2b", 0.5, 0, 0.25], ["Cl", "8n", 0.2329, 0.2711, 0.6278]], "relaxed_in": "r²SCAN", "starting_structure": "a calculated one from the Materials Project"}, "values": {"band_gap_eV": 4.49, "gap_type": "indirect", "valence_top_at": "M", "conduction_bottom_at": "Γ", "least_direct_gap_eV": 4.63, "least_direct_gap_at": "Γ", "band_gap_with_spin_orbit_eV": 4.45}, "measured": ["The measured optical gap is about 4.3 eV, the onset of absorption, at an unstated temperature, by diffuse reflectance, on a powder, taken here to be of the form with space group P-42c (Sullivan and Martin, thesis, 1999).", "A measured optical gap includes the effect of vibrations, which usually narrow it, by as much as 1 eV in the widest gaps. The exciton's binding lowers it too, and only some calculations include that. It can lie above a calculated one where the gap is indirect or forbidden, or where it is read from a Tauc plot, which depends on the kind of transition that is assumed.", "Measured: optical gap 4.39 eV (powder, diffuse reflectance)."], "ground_state": {"method": "r²SCAN", "program": "dft", "energy_above_hull_meV_per_atom": 0, "band_gap_eV": 3.07, "magnetic_order": "none"}, "notes_on_the_results": {"notes": ["The gap with spin–orbit coupling is HSE06's, less the 0.04 eV that the coupling takes from the gap in r²SCAN on this structure."]}, "run_times": {"this_property": ["HSE06 single point with band energies (12 atoms, 18 k-points, bands at 4 k-points): 12 s on 16 vCPUs (AMD EPYC).", "r²SCAN+SOC single point with band energies (12 atoms, 36 k-points, with a search for the band edges over many further k-points): 37 s on 16 vCPUs (AMD EPYC).", "Together these used 13 vCPU-minutes.", "Of these, the runs added for a study of the band edges with spin–orbit coupling (methods run: r²SCAN+SOC) used 9.9 vCPU-minutes.", "A calculation may also rest on runs that weren't added for it."]}}